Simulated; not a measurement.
{"formula": "CaPdSn", "space_group": "Pnma", "property": "orbital make-up of the electronic states", "method": {"name": "r²SCAN, with Löwdin's projections of the states", "program": "our DFT code", "known_error": "In our tests on 61 crystals, our DFT code and VASP agreed within 0.05 eV on a centre and 1 point on a share nine times in ten, but another choice of orbitals often changes a share by 10 to 60% of itself, and typically moves a centre by 0.1 eV, or by 0.3 for an early metal's d and 0.7 for a metal's p."}, "notes": ["Our DFT code projects the states on free atoms' orbitals, made orthogonal by Löwdin's method, and our own script averages over energy, so counts and shares are approximate.", "A shell's centre is the mean energy of the middle 80% of its filled states, over all its element's atoms, and its marks are the means around their 10% and 90% points. Its count includes its share of the bonds, so a formally empty shell has one too.", "Energies are from the Fermi level, and states are counted down to −12 eV, or −17 for Sn 5s and Sn 5p. A shell may have gaps between its marks, so its centre is a mean and needn't be a level. Weight in a distant band can pull a mark far out, and the centre too.", "Densities of states are of both spins, and are converged to about 5%, except beside narrow peaks and in dips. Those at the Fermi level are averaged over about 0.1 eV, so beside a steep edge they take in its tail.", "The rest of the states lies in shells that aren't named, such as most elements' outer s, or in no orbital, as between the atoms. Most metals' empty p shells aren't projected on, so their neighbours' counts and shares take in part of that weight.", "The empty d shell of Ca is projected on for the shares, and not for the counts.", "The d shell of Ca is wide enough to take in part of the neighbours' states, so its weight at the Fermi level can be too high.", "These states are calculated without spin–orbit coupling, which would split Sn 5p."], "caution": "The crystal's structure or ground state is in some doubt; see the notes after the results.", "structure": {"cell": {"a": 7.36, "b": 4.637, "c": 7.967}, "sites": [["Ca", "4c", 0.0192, 0.25, 0.1884], ["Pd", "4c", 0.2933, 0.25, 0.8961], ["Sn", "4c", 0.1699, 0.25, 0.575]], "relaxed_in": "r²SCAN", "starting_structure": "a calculated one from the Materials Project"}, "values": {"filled_shells": {"Pd 4d": {"electrons_per_atom": 9.5, "centre_eV": -3.2, "lower_mark_eV": -4.1, "upper_mark_eV": -2.1}, "Sn 5s": {"electrons_per_atom": 1.6, "centre_eV": -7.52, "lower_mark_eV": -8.9, "upper_mark_eV": -2.6}, "Sn 5p": {"electrons_per_atom": 3.3, "centre_eV": -2.51, "lower_mark_eV": -4.5, "upper_mark_eV": -0.4}}, "states_at_the_fermi_level_per_eV_per_atom": 0.37, "mean_states_per_eV_per_atom_in_ranges_from_the_fermi_level": {"−1.5 to 0 eV": 0.5, "−0.3 to 0 eV": 0.4, "0 to 0.3 eV": 0.43, "0 to 1.5 eV": 0.37}, "shares_at_the_fermi_level_percent": {"Sn 5p": 47, "Ca 3d": 24, "Pd 4d": 15, "Sn 5s": 3, "the rest": 11}, "states_at_the_fermi_level_per_eV_per_atom_of_its_element": {"Ca 3d": 0.27, "Pd 4d": 0.17, "Sn 5s": 0.034, "Sn 5p": 0.53}}, "ground_state": {"method": "r²SCAN", "program": "our DFT code", "energy_above_hull_meV_per_atom": 0, "magnetic_order": "none"}, "notes_on_the_results": {"notes": ["Within 1.5 eV of the Fermi level the density of states, per eV and atom and averaged over about 0.1 eV, is highest (0.63) at −0.85 eV. Within 1.5 eV of the Fermi level it is lowest (0.26) at +1.30 eV.", "The remaining notes are on the crystal's structure and ground state.", "Learned potentials relaxed some other structures of this formula and put them higher, and DFT didn't calculate them, so one may still be lower."]}, "run_times": {"this_property": ["Our DFT code, r²SCAN single point with density of states, 2 runs (12 atoms, 200 k-points, 1,134-point k-mesh for the density of states): 30 to 33 s each on 16 vCPUs (AMD EPYC).", "Of these, the runs added for the analysis of the shells (methods run: r²SCAN) used 8.0 vCPU-minutes.", "Of these, the runs added for the analysis of the Fermi level (methods run: r²SCAN) used 8.8 vCPU-minutes.", "A calculation may also rest on runs that weren't added for it."]}}